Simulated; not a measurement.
{"formula": "PbMnPaO6", "space_group": "C2", "property": "magnetic ground state among collinear orders", "method": {"name": "r²SCAN", "program": "dft", "known_error": "On insulators without a U in our tests, it told rightly whether a magnet has a net moment or is an antiferromagnet in 124 of 135, missed measured ordered moments by 0.4 μB on average, and gave an order to 9 of 22 that really have none. Its competing phases and elements may have used any of our builds. Put on one zero, their energies agreed within 0.13 meV per atom in nine of ten, but about one magnetic run in fifty ended in another state."}, "notes": ["The moments are spins alone, and a site's is that within a sphere whose radius is about 0.4 of its atom's shortest bond.", "A label such as O3 counts that element's sites, in the structure's order.", "The values with spin–orbit coupling rest on a further run, with no atom moved and the spins started along c. All the others leave it out.", "Few compounds of Pa have been made, so a missing competing phase is likelier than usual."], "caution": "Some of these results are doubtful; see the notes after them.", "structure": {"cell": {"a": 5.454, "b": 8.986, "c": 4.833, "beta": 91.78}, "sites": [["Pb", "2a", 0, 0, 0], ["Mn", "2a", 0, 0.6612, 0], ["Pa", "2b", 0, 0.3335, 0.5], ["O", "4c", 0.1517, 0.5079, 0.2251], ["O", "4c", 0.1566, 0.8151, 0.228], ["O", "4c", 0.1654, 0.1676, 0.2552]], "relaxed_in": "r²SCAN", "starting_structure": "a calculated one from the Alexandria database"}, "values": {"magnetic_order": "antiferromagnetic", "kind_of_order_is_decided_in_this_method": true, "net_moment_μB_per_formula_unit": 0.0, "site_moments_μB": {"Mn": [3.26, -3.26], "O3": [0.04, -0.04]}, "with_spin_orbit": {"sizes_of_spin_moments_μB": {"Mn": 3.26}}, "without_it_on_the_same_k_points": {"sizes_of_spin_moments_μB": {"Mn": 3.26}}, "list_of_orders_from_another_structure_or_filling": [{"order": "parallel spins", "energy_meV_per_magnetic_atom": 0}, {"order": "spins opposed in half of the Mn–Mn pairs at 4.83 Å and 2/3 at 5.30 Å", "energy_meV_per_magnetic_atom": 8.0}, {"order": "spins opposed in none of the Mn–Mn pairs at 4.83 Å and 2/3 at 5.30 Å", "energy_meV_per_magnetic_atom": 8.2}, {"order": "the ground state's order (spins opposed in all of the Mn–Mn pairs at 4.83 Å and 2/3 at 5.30 Å)", "energy_meV_per_magnetic_atom": 17.4}]}, "ground_state": {"method": "r²SCAN", "program": "dft", "energy_above_hull_meV_per_atom": 180}, "notes_on_the_results": {"notes": ["By their coarse meshes of k-points, the list's energies can be several meV off.", "The runs in the list of orders had another structure, spin state or filling of the orbitals than the ground state, so their energies don't measure the coupling of its spins.", "The crystal's relaxation began in space group P312 with 9 atoms in the primitive cell, and didn't keep that symmetry.", "Spins are opposed in all of the Mn–Mn pairs at 4.83 Å and in all at 5.26 Å.", "This is the lowest state found from eight collinear starts. The list's distances and energies, per Mn, are from rougher runs with fewer k-points, on the structure to which parallel spins first relaxed. With the two compared states relaxed and with the full k-points, this state lies 4.1 meV per Mn below parallel spins. The list leaves out further states, from +53 up.", "This order ends lower than in the list, after a relaxation that strains the crystal by up to 3.5% and shifts atoms by up to 0.14 Å.", "Parallel spins gain 297 meV per Mn on leaving the crystal's symmetry, under which the electrons share a degenerate level's orbitals equally. That comes from filling some of those orbitals rather than others, together with the distortion, and mostly from the filling if the atoms hardly move. The comparison of the orders allows for it.", "Without a U, the gap in r²SCAN of a compound with moments on an open d shell can be several times too narrow."]}}